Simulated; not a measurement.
{"subject": "A step of wet etching: the Si–O bond of Si(OH)₃–OSiH₃, attacked in water by H₃PO₄, with 4 further water molecules", "context": "The cluster is a free molecule that stands for one site of SiO₂, with no lattice to hold it. The etchant is met in hot phosphoric acid. Clusters and etchants are crossed systematically, so this needn't be a workable etch, and one step's rate isn't a film's etch rate.", "cluster_smiles": "O[Si:1](O)(O)[O:2][SiH3]", "etchant_smiles": "[OH:3]P(O)(O)=O", "numbered_atoms": "1 is the centre, 2 leaves it, and 3 or an atom like it attacks. Protons on N, O, S and halogens are free to move, so the names are of the starting forms.", "total_charge": 0, "method": {"search": "A learned potential (OrbMol-v2), with a correction for the solvent that we fitted to DFT, searched at random for the complexes, intermediates and saddles, with protons passing directly or by way of the other molecules. It kept only paths on which the named etchant breaks the named bond, though a water may bind the centre too, and which leave the cluster's other bonds whole. So an attack by another of the molecules, on another bond or on a capping group may be faster. Most of that search ran on a quicker network that we taught to copy the potential, which then refined the lowest. All structures are closed shells, so no path by way of radicals, or of the solid's own electrons and holes, was searched.", "structures_and_vibrations": "B3LYP-D4 in PySCF, in a C-PCM continuum of water with SMD's radii (but at least 2 Å for metals), then converged the lowest candidates, followed each saddle downhill to both its ends by relaxations in short steps, and gave the vibrations, by differences of its forces. Its basis is def2-SVP on H to F, and def2-TZVP on heavier atoms without the main groups' f functions, with diffuse functions on N, chalcogens and halogens. Every structure, vibration and energy here is from DFT or beyond. ", "energies": "Final energies are single points by PySCF, in the def2-TZVPD basis with density fitting, in SMD's continuum of water at 25 °C, with SMD18's radii for Br and I and at least 2 Å for each metal. Elements past Kr have def2's scalar-relativistic core potentials, and there is no other relativity, no spin–orbit coupling and no counterpoise correction. The second continuum is C-PCM, with 1.2 times the van der Waals radii (1.32 Å for H, and at least 2.4 Å for metals) and no surface tensions. The values in a vacuum are on the same structures. There most ions with two or more negative charges don't bind their last electrons, which only the basis holds in. CCSD(T) is a composite estimate of its basis limit in a vacuum, with ωB97M-V's solvation energy added: Hartree–Fock in quadruple zeta, MP2's correlation extrapolated from triple and quadruple zeta (both by PySCF), and Psi4's DLPNO-CCSD(T) less its local MP2 in triple zeta, with its normal cut-offs, but for a tight one on pairs and looser ones on triples. The bases are jun-cc-pV(n+d)Z for H, B to F and Al to Cl, cc-pwCVnZ for the d block, and aug-cc-pwCVnZ less its highest diffuse shell for the heavier p block, with core potentials from Cu on. The d block's outer cores and the heavier p block's d shells are correlated, and other cores are frozen. On 14 small reactions of ours, the local approximation was 0.014 eV (0.6% of their mean size) from canonical CCSD(T) on average, and at most 0.04 eV (3%), and bound every complex a little too weakly.", "charges_and_bond_orders": "Charges, Wiberg's bond orders (both in intrinsic atomic orbitals) and frontier levels are ωB97M-V's in SMD. Atoms are numbered by their lines in that point's own structure, and angles are in degrees.", "free_energies": "A free energy adds to each method's energy the zero-point and thermal terms of a rigid rotor and harmonic oscillator, with Grimme's free-rotor entropy for soft modes, at 1 mol/L. Each state is the lowest arrangement that was found for it, with no symmetry number or entropy of conformers, so values are for one bond. Changes of conformer and of hydrogen bonds, the moves of protons away from an intermediate's centre or within the reactants' and products' complexes, and a metal's uptake of water are all taken to be fast.", "barriers_and_rates": "The barrier is the largest rise in free energy along the path, from the separate reactants, their complex, or any intermediate that is reached before that rise's top. B3LYP-D4, with estimated thermal terms, judges which minima off the path are so reached. But where such a minimum seemed deep enough to raise the barrier, and its way in lay within about 30 kJ/mol of that top, ωB97M-V at 25 °C settles it for all methods. Every method's barrier is along the path that is lowest by ωB97M-V, which needn't be its own lowest. Rates are Eyring's, with no tunnelling or recrossing. The continuum is that of pure water at 25 °C at every temperature, which is a rough stand-in for a hot or concentrated bath, and its own entropy is counted in the energy. Bringing molecules together costs a gas's entropy here, so a barrier from the separate reactants probably grows too fast with temperature, by roughly 15 kJ/mol in 100 K, and these rates give no reliable activation energy."}, "known_errors": "These calculations missed their check against measurements, in every method. On 31 measured rates of molecules in water, ωB97M-V's barriers are 13 kJ/mol (17%) off on average, which is over a hundredfold in rate. It orders 49 of 53 clearly different pairs of molecules' rates rightly, but its differences are about as far off as the measured ones are large. Against 19 etch rates of Si, Ge and their compounds, each taken as one site's barrier, it's 27 kJ/mol (30%) off, and orders only 16 of 21 clear pairs rightly, so it doesn't predict selectivities. Its 22 activation energies are 30 kJ/mol (51%) too low on average. No molecule tested an oxidation, fluoride's attack on Si, or any bond of Si or Ge but Si–O, and nothing tested HfO₂, ZrO₂, a low-k film or any III–V compound but AlN. For Si–O bonds, ωB97M-V's barriers are 13 kJ/mol (19%) too high on average for four methylsiloxanes with H₃O⁺ and OH⁻, but 30 (30%) too low against six etch rates of silica. In our own tests, three new searches in place of the one, with an earlier and less thorough way of following them up, moved 102 barriers by 4 kJ/mol (6%) on average, 13 of them by over 10, and by at most 26. Converging and vibrating the structures again in a triple-zeta basis on every atom moved 21 smaller cases' barriers by 1.2 kJ/mol (1.4%) on average, and by at most 4. The forces leave out the grid's response. Adding it, on a finer grid, moved 34 structures' free energies by 0.3 kJ/mol on average (0.4% of a typical barrier), and by at most 3.", "separate_reactants": {"about": "The zero of every level is the cluster alone at 1 mol/L, and the etchant together with its waters at 1 mol/L, each in the continuum.", "cluster": {"centre": "Si2", "centre's_charge": 1.97, "centre's_neighbours": [{"atoms": "Si2–O5", "group": "O(Si), which leaves", "length_ang": 1.618, "bond_order": 0.72, "charge": -1.03, "hydrogen_bonds_accepted": 0}, {"atoms": "Si2–O1", "group": "OH", "length_ang": 1.633, "bond_order": 0.75, "charge": -0.91, "hydrogen_bonds_accepted": 0, "angle_from_the_leaving_atom": 112}, {"atoms": "Si2–O3", "group": "OH", "length_ang": 1.638, "bond_order": 0.75, "charge": -0.92, "hydrogen_bonds_accepted": 0, "angle_from_the_leaving_atom": 105}, {"atoms": "Si2–O4", "group": "OH", "length_ang": 1.633, "bond_order": 0.75, "charge": -0.91, "hydrogen_bonds_accepted": 0, "angle_from_the_leaving_atom": 112}], "highest_filled_eV": -11.136, "lowest_empty_eV": 0.59}, "etchant_with_its_waters": {"molecules": "H₃PO₄ + 4 H₂O", "highest_filled_eV": -11.133}}, "mechanism": "associative: the centre takes a new group, and the bond breaks afterwards", "lowest_path_found": [{"point": "the reactants' complex", "molecules": "Si₂H₆O₄ + H₂PO₄⁻ + H₃O⁺ + 3 H₂O", "free_energy_at_25_C_kJ_per_mol": {"PBE0-D3(BJ)": 13.5, "r²SCAN-D4": 11.7, "LC-ωPBE-D3(BJ)": 22.6}, "energy_without_thermal_terms_by_ωB97M-V_kJ_per_mol": -43.3, "centre": "Si2", "centre's_charge": 1.94, "centre's_neighbours": [{"atoms": "Si2–O5", "group": "O(Si), which leaves", "length_ang": 1.615, "bond_order": 0.74, "charge": -1.02, "hydrogen_bonds_accepted": 0}, {"atoms": "Si2–O1", "group": "OH", "length_ang": 1.656, "bond_order": 0.7, "charge": -0.88, "hydrogen_bonds_accepted": 1, "angle_from_the_leaving_atom": 112}, {"atoms": "Si2–O3", "group": "OH", "length_ang": 1.624, "bond_order": 0.78, "charge": -0.94, "hydrogen_bonds_accepted": 0, "angle_from_the_leaving_atom": 108}, {"atoms": "Si2–O4", "group": "OH", "length_ang": 1.631, "bond_order": 0.75, "charge": -0.91, "hydrogen_bonds_accepted": 1, "angle_from_the_leaving_atom": 108}]}, {"point": "saddle 1", "what": "Between the two ends of its descents, Si2–O11 forms and H23 moves from O9 to O14.", "unstable_mode_per_cm": "120i", "that_mode_mostly_changes": ["Si2–O11"], "free_energy_at_25_C_kJ_per_mol": {"PBE0-D3(BJ)": 54.0, "r²SCAN-D4": 48.5, "LC-ωPBE-D3(BJ)": 55.8}, "energy_without_thermal_terms_by_ωB97M-V_kJ_per_mol": -16.6, "note": "By ωB97M-V, with the thermal terms, it lies under a neighbouring minimum, and so is no barrier from that side.", "centre": "Si2", "centre's_charge": 1.9, "centre's_neighbours": [{"atoms": "Si2–O5", "group": "O(Si), which leaves", "length_ang": 1.668, "bond_order": 0.66, "charge": -1.03, "hydrogen_bonds_accepted": 0}, {"atoms": "Si2–O1", "group": "OH", "length_ang": 1.661, "bond_order": 0.71, "charge": -0.87, "hydrogen_bonds_accepted": 1, "angle_from_the_leaving_atom": 99}, {"atoms": "Si2–O3", "group": "OH", "length_ang": 1.629, "bond_order": 0.78, "charge": -0.91, "hydrogen_bonds_accepted": 0, "angle_from_the_leaving_atom": 100}, {"atoms": "Si2–O4", "group": "OH", "length_ang": 1.678, "bond_order": 0.66, "charge": -0.85, "hydrogen_bonds_accepted": 2, "angle_from_the_leaving_atom": 100}, {"atoms": "Si2–O11", "group": "O(P)", "length_ang": 2.285, "bond_order": 0.22, "charge": -1.01, "hydrogen_bonds_accepted": 0, "angle_from_the_leaving_atom": 179}], "other_changing_bonds": [{"atoms": "O9–H23", "length_ang": 1.05, "bond_order": 0.61}, {"atoms": "O14–H23", "length_ang": 1.473, "bond_order": 0.22}]}, {"point": "intermediate 1", "what": "an adduct", "molecules": "Si₂H₈PO₈⁻ + H₃O⁺ + 3 H₂O", "free_energy_at_25_C_kJ_per_mol": {"PBE0-D3(BJ)": 46.4, "r²SCAN-D4": 42.8, "LC-ωPBE-D3(BJ)": 49.9}, "energy_without_thermal_terms_by_ωB97M-V_kJ_per_mol": -24.3, "centre": "Si2", "centre's_charge": 1.87, "centre's_neighbours": [{"atoms": "Si2–O5", "group": "O(Si), which leaves", "length_ang": 1.732, "bond_order": 0.59, "charge": -1.04, "hydrogen_bonds_accepted": 0}, {"atoms": "Si2–O1", "group": "OH", "length_ang": 1.681, "bond_order": 0.68, "charge": -0.87, "hydrogen_bonds_accepted": 1, "angle_from_the_leaving_atom": 92}, {"atoms": "Si2–O3", "group": "OH", "length_ang": 1.681, "bond_order": 0.68, "charge": -0.86, "hydrogen_bonds_accepted": 1, "angle_from_the_leaving_atom": 94}, {"atoms": "Si2–O4", "group": "OH", "length_ang": 1.705, "bond_order": 0.63, "charge": -0.85, "hydrogen_bonds_accepted": 2, "angle_from_the_leaving_atom": 93}, {"atoms": "Si2–O11", "group": "O(P)", "length_ang": 1.819, "bond_order": 0.47, "charge": -0.98, "hydrogen_bonds_accepted": 0, "angle_from_the_leaving_atom": 180}]}, {"point": "saddle 2", "what": "Between the two ends of its descents, Si2–O5 breaks and H22 moves from O11 to O5.", "unstable_mode_per_cm": "518i", "that_mode_mostly_changes": ["O11–H22", "O5–H22"], "free_energy_at_25_C_kJ_per_mol": {"PBE0-D3(BJ)": 62.1, "r²SCAN-D4": 56.9, "LC-ωPBE-D3(BJ)": 64.7}, "energy_without_thermal_terms_by_ωB97M-V_kJ_per_mol": 3.2, "centre": "Si2", "centre's_charge": 1.88, "centre's_neighbours": [{"atoms": "Si2–O5", "group": "OH(Si), which leaves", "length_ang": 1.934, "bond_order": 0.39, "charge": -0.9, "hydrogen_bonds_accepted": 0}, {"atoms": "Si2–O1", "group": "OH", "length_ang": 1.676, "bond_order": 0.68, "charge": -0.88, "hydrogen_bonds_accepted": 1, "angle_from_the_leaving_atom": 85}, {"atoms": "Si2–O3", "group": "OH", "length_ang": 1.656, "bond_order": 0.75, "charge": -0.9, "hydrogen_bonds_accepted": 0, "angle_from_the_leaving_atom": 89}, {"atoms": "Si2–O4", "group": "OH", "length_ang": 1.735, "bond_order": 0.58, "charge": -0.87, "hydrogen_bonds_accepted": 1, "angle_from_the_leaving_atom": 178}, {"atoms": "Si2–O9", "group": "O(P)", "length_ang": 1.674, "bond_order": 0.63, "charge": -0.98, "hydrogen_bonds_accepted": 0, "angle_from_the_leaving_atom": 88}], "other_changing_bonds": [{"atoms": "O5–H22", "length_ang": 1.155, "bond_order": 0.46}, {"atoms": "O11–H22", "length_ang": 1.266, "bond_order": 0.36}]}, {"point": "the products' complex", "molecules": "SiH₅PO₇ + SiH₄O + 4 H₂O", "free_energy_at_25_C_kJ_per_mol": {"PBE0-D3(BJ)": 19.7, "r²SCAN-D4": 19.7, "LC-ωPBE-D3(BJ)": 25.4}, "energy_without_thermal_terms_by_ωB97M-V_kJ_per_mol": -37.5, "centre": "Si2", "centre's_charge": 1.95, "centre's_neighbours": [{"atoms": "Si2–O5", "group": "OH(Si), which leaves", "length_ang": 4.335, "bond_order": 0, "charge": -0.9, "hydrogen_bonds_accepted": 1}, {"atoms": "Si2–O1", "group": "OH", "length_ang": 1.619, "bond_order": 0.79, "charge": -0.94, "hydrogen_bonds_accepted": 0}, {"atoms": "Si2–O3", "group": "OH", "length_ang": 1.619, "bond_order": 0.8, "charge": -0.93, "hydrogen_bonds_accepted": 0}, {"atoms": "Si2–O4", "group": "OH", "length_ang": 1.638, "bond_order": 0.73, "charge": -0.89, "hydrogen_bonds_accepted": 1}, {"atoms": "Si2–O11", "group": "O(P)", "length_ang": 1.65, "bond_order": 0.65, "charge": -0.98, "hydrogen_bonds_accepted": 0}]}], "barrier": {"at_25_C_kJ_per_mol": {"ωB97M-V": 72.1, "PBE0-D3(BJ)": 62.1, "r²SCAN-D4": 56.9, "LC-ωPBE-D3(BJ)": 64.7, "ωB97M-V in C-PCM": 75.9}, "range_over_the_methods_kJ_per_mol": 19.0, "that_range_as_percent_of_ωB97M-V's_barrier": 26, "by_ωB97M-V_it_runs": "from the separate reactants to saddle 2", "its_parts_by_ωB97M-V_kJ_per_mol": {"energy_in_a_vacuum": -56.5, "the_continuum": 59.7, "zero_point_energy": 5.4, "thermal_enthalpy": -6.0, "minus_T_times_entropy": 69.5}, "the_same_rise_by_the_structures'_B3LYP-D4_kJ_per_mol": 64.2}, "rates": [{"celsius": 25, "barrier_by_ωB97M-V_kJ_per_mol": 72.1, "log10_of_the_rate_per_second_with_1_mol_per_L_of_etchant": {"ωB97M-V": 0.2, "PBE0-D3(BJ)": 1.9, "r²SCAN-D4": 2.8, "LC-ωPBE-D3(BJ)": 1.5, "ωB97M-V in C-PCM": -0.5}, "log10_of_the_dilute_rate_constant_from_the_separate_reactants_by_ωB97M-V_L_per_mol_s": 0.2}, {"celsius": 80, "barrier_by_ωB97M-V_kJ_per_mol": 84.7, "log10_of_the_rate_per_second_with_1_mol_per_L_of_etchant": {"ωB97M-V": 0.3, "PBE0-D3(BJ)": 1.8, "r²SCAN-D4": 2.6, "LC-ωPBE-D3(BJ)": 1.4, "ωB97M-V in C-PCM": -0.2}}, {"celsius": 160, "barrier_by_ωB97M-V_kJ_per_mol": 103.1, "log10_of_the_rate_per_second_with_1_mol_per_L_of_etchant": {"ωB97M-V": 0.5, "PBE0-D3(BJ)": 1.7, "r²SCAN-D4": 2.3, "LC-ωPBE-D3(BJ)": 1.4, "ωB97M-V in C-PCM": 0.1}}], "another_path": {"mechanism": "associative: the centre takes a new group, and the bond breaks afterwards", "points": ["the reactants' complex", "saddle 1", "intermediate 1", {"point": "saddle 3", "what": "Between the two ends of its descents, H22 moves from O15 to O5.", "unstable_mode_per_cm": "578i", "that_mode_mostly_changes": ["O5–H22", "O15–H22"], "free_energy_at_25_C_kJ_per_mol": {"ωB97M-V": 69.1, "PBE0-D3(BJ)": 67.8, "r²SCAN-D4": 61.8, "LC-ωPBE-D3(BJ)": 66.7}, "energy_without_thermal_terms_by_ωB97M-V_kJ_per_mol": -2.4, "centre": "Si2", "centre's_charge": 1.86, "centre's_neighbours": [{"atoms": "Si2–O5", "group": "O(Si), which leaves", "length_ang": 1.829, "bond_order": 0.46, "charge": -0.91, "hydrogen_bonds_accepted": 1}, {"atoms": "Si2–O1", "group": "OH", "length_ang": 1.689, "bond_order": 0.66, "charge": -0.86, "hydrogen_bonds_accepted": 2, "angle_from_the_leaving_atom": 90}, {"atoms": "Si2–O3", "group": "OH", "length_ang": 1.647, "bond_order": 0.75, "charge": -0.91, "hydrogen_bonds_accepted": 0, "angle_from_the_leaving_atom": 88}, {"atoms": "Si2–O4", "group": "OH", "length_ang": 1.675, "bond_order": 0.69, "charge": -0.88, "hydrogen_bonds_accepted": 1, "angle_from_the_leaving_atom": 89}, {"atoms": "Si2–O7", "group": "O(P)", "length_ang": 1.802, "bond_order": 0.5, "charge": -0.98, "hydrogen_bonds_accepted": 0, "angle_from_the_leaving_atom": 179}], "other_changing_bonds": [{"atoms": "O5–H22", "length_ang": 1.218, "bond_order": 0.4}, {"atoms": "O15–H22", "length_ang": 1.202, "bond_order": 0.42}]}, {"point": "intermediate 2", "what": "an adduct", "molecules": "Si₂H₉PO₈ + 4 H₂O", "free_energy_at_25_C_kJ_per_mol": {"ωB97M-V": 67.6, "PBE0-D3(BJ)": 68.8, "r²SCAN-D4": 64.9, "LC-ωPBE-D3(BJ)": 67.7}, "energy_without_thermal_terms_by_ωB97M-V_kJ_per_mol": -7.8, "centre": "Si2", "centre's_charge": 1.88, "centre's_neighbours": [{"atoms": "Si2–O5", "group": "OH(Si), which leaves", "length_ang": 1.937, "bond_order": 0.37, "charge": -0.85, "hydrogen_bonds_accepted": 0}, {"atoms": "Si2–O1", "group": "OH", "length_ang": 1.652, "bond_order": 0.72, "charge": -0.89, "hydrogen_bonds_accepted": 1, "angle_from_the_leaving_atom": 90}, {"atoms": "Si2–O3", "group": "OH", "length_ang": 1.669, "bond_order": 0.69, "charge": -0.87, "hydrogen_bonds_accepted": 1, "angle_from_the_leaving_atom": 88}, {"atoms": "Si2–O4", "group": "OH", "length_ang": 1.653, "bond_order": 0.72, "charge": -0.89, "hydrogen_bonds_accepted": 0, "angle_from_the_leaving_atom": 84}, {"atoms": "Si2–O9", "group": "O(P)", "length_ang": 1.759, "bond_order": 0.54, "charge": -0.98, "hydrogen_bonds_accepted": 0, "angle_from_the_leaving_atom": 178}]}, {"point": "saddle 4", "what": "Between the two ends of its descents, Si2–O5 breaks.", "unstable_mode_per_cm": "142i", "that_mode_mostly_changes": ["Si2–O5"], "free_energy_at_25_C_kJ_per_mol": {"ωB97M-V": 75.6, "PBE0-D3(BJ)": 75.6, "r²SCAN-D4": 72.6, "LC-ωPBE-D3(BJ)": 76.5}, "energy_without_thermal_terms_by_ωB97M-V_kJ_per_mol": 3.4, "centre": "Si2", "centre's_charge": 1.92, "centre's_neighbours": [{"atoms": "Si2–O5", "group": "OH(Si), which leaves", "length_ang": 2.278, "bond_order": 0.2, "charge": -0.87, "hydrogen_bonds_accepted": 0}, {"atoms": "Si2–O1", "group": "OH", "length_ang": 1.655, "bond_order": 0.71, "charge": -0.87, "hydrogen_bonds_accepted": 1, "angle_from_the_leaving_atom": 77}, {"atoms": "Si2–O3", "group": "OH", "length_ang": 1.641, "bond_order": 0.76, "charge": -0.9, "hydrogen_bonds_accepted": 0, "angle_from_the_leaving_atom": 80}, {"atoms": "Si2–O4", "group": "OH", "length_ang": 1.683, "bond_order": 0.67, "charge": -0.89, "hydrogen_bonds_accepted": 1, "angle_from_the_leaving_atom": 176}, {"atoms": "Si2–O11", "group": "O(P)", "length_ang": 1.643, "bond_order": 0.66, "charge": -0.97, "hydrogen_bonds_accepted": 0, "angle_from_the_leaving_atom": 81}]}, "the products' complex"], "barrier_at_25_C_kJ_per_mol": {"ωB97M-V": 75.6, "PBE0-D3(BJ)": 75.6, "r²SCAN-D4": 72.6, "LC-ωPBE-D3(BJ)": 76.5, "ωB97M-V in C-PCM": 73.7}}, "net_reaction": {"about": "That bond's reaction with the neutral reagent, between separate molecules in the continuum with no explicit water, each at 1 mol/L but for water, which is pure. Against eight measured equilibria, ωB97M-V's net reactions are 28 kJ/mol (109%) too favourable for the four in which HF replaces a borate's OH, and 6 (47%) off on average for the rest.", "smiles": "O=P(O)(O)O + O[Si](O)(O)O[SiH3] >> O=P(O)(O)O[Si](O)(O)O + O[SiH3]", "free_energy_at_25_C_kJ_per_mol": {"ωB97M-V": 12.1, "PBE0-D3(BJ)": 12.0, "r²SCAN-D4": 12.3, "LC-ωPBE-D3(BJ)": 12.2, "CCSD(T)": 12.9}, "energy_without_thermal_terms_by_ωB97M-V_kJ_per_mol": 6.0}, "other_saddles_or_held_points": {"about": "These are the structures' own B3LYP-D4 energies, with no thermal terms, above the reactants' complex. None is on the paths above.", "list": [{"between": ["intermediate 1", "an adduct"], "is_a_saddle": true, "energy_kJ_per_mol": 48.8, "changing_bonds_ang": ["O–H 1.21", "O–H 1.21"]}, {"between": ["the reactants' complex", "an adduct"], "is_a_saddle": true, "energy_kJ_per_mol": 62.3, "changing_bonds_ang": ["O–H 1.04", "Si–O 2.40", "O–H 1.49"]}, {"between": ["the products' complex", "an adduct"], "is_a_saddle": true, "energy_kJ_per_mol": 68.4, "changing_bonds_ang": ["Si–O 1.86", "O–H 1.50", "O–H 1.25", "O–H 1.56", "O–H 1.50", "O–H 1.04", "O–H 1.04", "O–H 1.03", "O–H 1.18"]}]}, "starts_in_the_search": 10102, "series": ["Si–OSiH₃, with OH or F on the centre, in which what changes is the number of F groups on the centre", "Si–OSiH₃, with OH or OSiH₃ on the centre, in which what changes is the number of OSiH₃ groups on the centre", "Si(OH)₂–OSiH₃, with OH or O⁻ on the centre, in which what changes is the number of O⁻ groups on the centre", "Si(OH)₃ bound to another Si through O, in which what changes is the group that leaves", "Si–OSiH₃, with OH or CH₃ on the centre, in which what changes is the number of CH₃ groups on the centre", "Si–OSiH₃, with OH or H on the centre, in which what changes is the number of H groups on the centre", "Si–OSiH₃, with OH or NH₂ on the centre, in which what changes is the number of NH₂ groups on the centre", "Si(OH)₃ bound to SiH₃ through a bridge, in which what changes is the bridge", "Si(OH)₃–OSiH₃ with each etchant"], "structures_ang": {"the separate cluster": ["O -1.291 1.929 0.038", "Si -0.788 0.436 0.470", "O 0.247 0.451 1.739", "O -2.203 -0.311 0.795", "O 0.019 -0.307 -0.720", "Si 1.414 -0.958 -1.309", "H -0.630 2.605 -0.171", "H -0.037 0.858 2.571", "H -2.192 -1.245 1.052", "H 2.207 0.100 -1.977", "H 2.203 -1.549 -0.201", "H 1.050 -2.008 -2.287"], "the reactants' complex": ["O -1.188 1.203 -1.751", "Si -0.352 -0.218 -1.900", "O -1.154 -1.302 -0.994", "O 1.193 0.014 -1.432", "O -0.333 -0.752 -3.424", "Si -1.030 -1.626 -4.636", "O -2.273 1.749 0.661", "P -1.444 1.068 1.836", "O -0.190 1.835 2.148", "O -2.412 1.266 3.089", "O -1.265 -0.407 1.526", "O 2.252 -1.980 0.125", "O 1.794 0.534 3.454", "O 1.706 1.999 0.198", "O 0.897 -1.551 2.257", "H -0.829 2.010 -2.153", "H -1.265 -1.058 -0.038", "H 1.393 0.794 -0.823", "H -2.192 -0.882 -5.178", "H -1.477 -2.940 -4.115", "H -0.016 -1.819 -5.696", "H -1.906 1.587 -0.251", "H 1.008 1.992 0.901", "H -3.239 0.756 3.050", "H 1.465 -1.726 1.416", "H 3.203 -1.834 0.245", "H 1.656 0.535 4.414", "H 1.074 1.104 3.078", "H 1.620 2.860 -0.239", "H 1.952 -1.280 -0.505", "H 1.345 -0.795 2.788", "H 0.005 -1.137 1.950"], "saddle 1": ["O 0.096 -2.414 -0.035", "Si -0.688 -1.047 -0.557", "O -1.745 -0.285 0.421", "O 0.186 -0.077 -1.611", "O -1.751 -1.743 -1.637", "Si -3.321 -1.609 -2.098", "O 3.288 -0.544 1.441", "P 2.204 0.383 0.799", "O 2.448 1.742 1.512", "O 2.590 0.546 -0.729", "O 0.805 -0.131 0.910", "O -0.140 2.743 -1.356", "O 2.665 -2.955 0.780", "O 0.438 3.242 1.260", "O -1.289 1.476 2.523", "H -0.276 -3.224 -0.418", "H -1.440 0.288 1.159", "H -0.009 -0.245 -2.547", "H -3.515 -2.455 -3.300", "H -4.230 -2.077 -1.022", "H -3.657 -0.202 -2.432", "H 3.138 -1.527 1.195", "H 1.644 2.412 1.414", "H 1.743 -2.797 0.457", "H -0.071 1.770 -1.453", "H -1.050 2.955 -1.612", "H 3.155 -3.279 0.008", "H 1.789 0.344 -1.289", "H -0.236 2.718 1.752", "H 0.192 3.124 0.306", "H -0.828 1.079 3.279", "H -2.135 1.787 2.881"], "intermediate 1": ["O 0.181 -2.468 0.148", "Si -0.483 -0.954 -0.155", "O -1.539 -0.255 0.951", "O 0.121 -0.020 -1.446", "O -1.745 -1.644 -1.120", "Si -3.085 -1.358 -1.998", "O 3.270 -0.739 1.433", "P 2.284 0.274 0.756", "O 2.499 1.617 1.384", "O 2.656 0.271 -0.791", "O 0.841 -0.233 0.863", "O -0.121 2.739 -1.266", "O 2.700 -3.167 0.789", "O 0.513 3.188 1.187", "O -1.208 1.887 2.542", "H -0.324 -3.178 -0.276", "H -2.473 -0.460 0.807", "H -0.240 -0.248 -2.316", "H -2.787 -0.470 -3.155", "H -3.620 -2.644 -2.511", "H -4.133 -0.700 -1.170", "H 3.120 -1.716 1.172", "H 1.355 2.599 1.291", "H 1.763 -2.984 0.514", "H -0.070 1.758 -1.356", "H -1.037 2.972 -1.486", "H 3.154 -3.459 -0.017", "H 1.821 0.211 -1.330", "H -0.214 2.723 1.755", "H 0.227 3.066 0.210", "H -1.351 1.079 1.978", "H -2.076 2.314 2.612"], "saddle 2": ["O -0.682 -1.399 -1.567", "Si -0.117 -1.441 0.011", "O 0.277 -2.855 0.777", "O -1.684 -1.376 0.752", "O 1.636 -1.442 -0.806", "Si 2.120 -2.215 -2.210", "O 1.420 1.960 1.846", "P 1.272 1.248 0.546", "O 0.269 0.036 0.696", "O 0.567 2.232 -0.488", "O 2.540 0.665 -0.084", "O -2.173 2.544 0.151", "O -0.018 1.059 -2.742", "O -2.404 0.729 1.972", "O -0.556 1.423 3.612", "H -1.647 -1.461 -1.633", "H 1.171 -3.192 0.627", "H -2.094 -2.217 0.999", "H 1.498 -3.556 -2.238", "H 3.596 -2.332 -2.150", "H 1.738 -1.437 -3.409", "H 2.196 -0.477 -0.506", "H 0.401 1.820 -1.402", "H -2.384 3.438 0.462", "H -2.352 1.464 1.262", "H -1.216 2.562 -0.072", "H -0.261 0.152 -2.444", "H 0.735 0.935 -3.340", "H -1.678 0.960 2.664", "H -2.126 -0.152 1.505", "H 0.216 1.620 3.017", "H -0.260 0.706 4.194"], "the products' complex": ["O -2.054 0.353 0.537", "Si -1.222 -0.989 0.183", "O -1.033 -1.986 1.445", "O -1.891 -1.840 -1.046", "O 0.683 2.516 -1.512", "Si -0.384 2.374 -2.776", "O 2.075 -2.066 -1.168", "P 1.785 -0.678 -0.512", "O 2.299 -0.844 0.949", "O 2.367 0.481 -1.243", "O 0.223 -0.510 -0.453", "O 1.316 0.831 2.569", "O -0.361 2.380 1.005", "O 0.162 -2.965 -2.640", "O -0.469 -0.880 3.850", "H -1.524 1.173 0.738", "H -0.859 -1.607 2.344", "H -2.684 -2.376 -0.897", "H -1.312 3.521 -2.663", "H -1.144 1.103 -2.702", "H 0.332 2.427 -4.076", "H 1.353 -2.423 -1.803", "H 1.940 -0.131 1.623", "H 1.364 1.790 -1.418", "H 0.683 0.291 3.096", "H 0.749 1.442 2.039", "H -0.659 3.242 1.332", "H 0.035 2.543 0.111", "H 0.152 -2.570 -3.526", "H -0.647 -2.625 -2.196", "H -0.053 -1.485 4.485", "H -1.223 -0.493 4.323"], "saddle 3": ["O -0.387 1.101 0.560", "Si -0.191 -0.432 -0.122", "O -1.320 -1.615 0.078", "O 1.166 -0.670 -1.073", "O -1.114 0.099 -1.609", "Si -2.366 -0.753 -2.332", "O 0.745 -0.925 1.336", "P 0.741 -0.656 2.855", "O 2.053 0.158 3.182", "O -0.493 0.312 3.138", "O 0.653 -1.865 3.710", "O 2.109 2.145 1.433", "O -1.051 -3.444 2.111", "O 2.149 1.455 -2.521", "O -0.339 2.141 -2.648", "H -0.982 1.707 0.095", "H -1.206 -2.264 0.816", "H 1.925 -1.001 -0.569", "H -1.945 -2.121 -2.699", "H -3.576 -0.773 -1.485", "H -2.656 0.015 -3.569", "H -0.755 1.124 -2.159", "H 2.168 0.957 2.574", "H -0.667 0.884 2.351", "H 2.051 3.029 1.826", "H 1.225 1.979 1.038", "H -0.481 -3.002 2.780", "H -1.896 -3.595 2.562", "H 0.664 1.987 -2.716", "H 2.555 1.159 -3.351", "H 1.902 0.629 -2.038", "H -0.679 2.236 -3.553"], "intermediate 2": ["O 0.224 1.088 0.619", "Si -0.662 -0.226 1.087", "O -0.283 -1.711 0.427", "O -2.023 -0.014 2.000", "O -1.865 0.059 -0.405", "Si -3.441 0.672 -0.354", "O 1.374 -2.798 2.125", "P 1.533 -1.446 2.946", "O 0.381 -0.524 2.471", "O 2.898 -0.789 2.493", "O 1.572 -1.697 4.402", "O 2.779 0.435 0.133", "O -0.845 -0.498 -2.643", "O 1.679 0.488 -2.480", "O -0.029 2.550 -1.636", "H 1.880 0.805 0.341", "H -0.737 -2.021 -0.369", "H -1.895 -0.043 2.959", "H -4.354 -0.303 0.273", "H -3.447 1.963 0.361", "H -3.805 0.869 -1.775", "H 0.780 -2.652 1.338", "H -0.042 1.608 -0.182", "H -1.462 -0.157 -1.343", "H 3.387 1.190 0.171", "H 2.917 -0.383 1.573", "H 0.113 -0.246 -2.616", "H -0.866 -1.455 -2.801", "H 2.310 0.423 -3.212", "H 2.199 0.360 -1.655", "H 0.588 1.950 -2.111", "H -0.857 2.503 -2.138"], "saddle 4": ["O -1.726 -0.572 -0.272", "Si -0.387 -1.479 0.081", "O -0.579 -2.810 1.021", "O 0.025 -2.118 -1.420", "O -0.866 -0.498 2.081", "Si -2.253 0.321 2.491", "O 2.797 0.441 1.733", "P 1.939 0.586 0.531", "O 1.020 1.843 0.671", "O 2.776 0.699 -0.785", "O 1.020 -0.661 0.302", "O -0.063 1.781 -3.573", "O 1.609 -0.300 -2.815", "O 1.200 -0.609 3.711", "O -0.928 2.080 -0.956", "H -2.154 -0.786 -1.116", "H -0.325 -3.642 0.592", "H -0.620 -2.674 -1.880", "H -2.172 0.633 3.940", "H -2.371 1.584 1.729", "H -3.434 -0.532 2.235", "H 1.463 -1.521 3.909", "H 0.274 1.978 -0.028", "H 1.024 -0.991 -2.426", "H 0.413 2.546 -3.936", "H -0.763 1.591 -4.219", "H 1.000 0.398 -3.152", "H 2.320 0.313 -1.633", "H -0.115 -0.567 2.746", "H 1.887 -0.267 3.088", "H -0.642 2.004 -1.897", "H -1.372 1.231 -0.754"]}, "run_times": ["search by a learned potential (OrbMol-v2) plus a model of solvation (32 atoms): 881 s on 32 vCPUs (AMD EPYC).", "convergence of saddles, with the descents to their ends, by B3LYP-D4 in C-PCM water, in PySCF, 7 runs (32 atoms): 629 to 1,346 s each on 16 vCPUs (AMD EPYC, Intel Xeon).", "relaxation of the lowest candidates by B3LYP-D4 in C-PCM water, in PySCF, 5 runs (32 atoms): 221 to 718 s each on 16 vCPUs (AMD EPYC, Intel Xeon).", "vibrations by B3LYP-D4 in C-PCM water, in PySCF, 8 runs (32 atoms): 1,029 to 1,182 s each on 32 vCPUs (AMD EPYC, Intel Xeon).", "def2-TZVPD single points in PySCF, in four functionals in SMD water, and in ωB97M-V also in C-PCM and a vacuum, 11 runs (32 atoms): 1,034 to 1,414 s each on 8 vCPUs (AMD EPYC, Intel Xeon).", "search by a learned potential (OrbMol-v2) plus a model of solvation, 3 runs (12 to 20 atoms): 74 to 636 s each on 16 vCPUs (AMD EPYC, Intel Xeon).", "relaxation of the lowest candidates by B3LYP-D4 in C-PCM water, in PySCF, 3 runs (6 to 12 atoms): 17 to 195 s each on 4 vCPUs (AMD EPYC).", "vibrations by B3LYP-D4 in C-PCM water, in PySCF, 3 runs (6 to 12 atoms): 21 to 177 s each on 4 vCPUs (AMD EPYC).", "relaxation of the lowest candidates by B3LYP-D4 in C-PCM water, in PySCF, 2 runs (14 to 20 atoms): 173 to 182 s each on 8 vCPUs (AMD EPYC, Intel Xeon).", "vibrations by B3LYP-D4 in C-PCM water, in PySCF, 2 runs (14 to 20 atoms): 196 to 343 s each on 16 vCPUs (AMD EPYC).", "search by a learned potential (OrbMol-v2) plus a model of solvation, 2 runs (6 to 8 atoms): 18 to 161 s each on 4 vCPUs (AMD EPYC).", "def2-TZVPD single points in PySCF, in four functionals in SMD water, and in ωB97M-V also in C-PCM and a vacuum, 5 runs (6 to 20 atoms): 39 to 464 s each on 4 vCPUs (AMD EPYC, Intel Xeon)."]}